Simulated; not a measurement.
{"material": "amorphous SiO₂/largely crystalline HfO₂ with an oxide layer of 50% Ba and 50% Y", "family": "dipole layers between amorphous silica and largely crystalline hafnia", "design": {"dopant": "Y", "codopant": "Ba", "share": 50}, "added_cations_1e14_per_cm2": {"Ba": 3.63, "Y": 3.63}, "method": "Learned potentials made this structure. NEP89 quenched the two films, and PET-MAD relaxed them, and then, with every mass set to 25 u, melted the middle of the stack at 5000 K, held it at 3200 K for 4.5 ps, cooled it to 1400 K in 9 ps and then to 100 K, and relaxed it. r²SCAN at 500 eV (PAW, Γ point, dipole correction) then relaxed it for up to 12 steps, towards 0.12 eV/Å. Atoms tagged 0 stayed where the potentials put them, and those tagged 2 moved as one body. The undoped stacks' and crystalline oxides' values were calculated beforehand in the DFT code, with the same PAW files. A threshold shift is the vacuum step of a blank, which is the same stack with a layer of HfO₂, less this stack's.", "check_against_measurements": "This method missed its check: for six elements, differences between mean shifts were 0.32 V off, where 0.25 was allowed and predicting no change gives 0.44. That supports a large change's direction, and not its size. The other quantities are unchecked. No measured shift was compared for Ba. Measured with Y alone, in other stacks: −0.14 V for 0.1 nm of its oxide, and −0.22 V for 0.7 nm (Zheng et al., IEEE Transactions on Electron Devices, 2022).", "limits": "There is no silicon channel, gate metal or fixed charge, and the layer was put at the interface by hand. The potentials have no explicit long-range electrostatics. PET-MAD's energies favour large dipoles more than r²SCAN's do, so it probably exaggerates differences between layers. The slab's free faces can set its gap. The melt's height is fixed by an assumed volume for each oxide, which the added thickness mostly repeats.", "note": "This is one small glass. Its step scatters from glass to glass by 0.6 to 1.2 V, depending on the layer, so only the mean of many is a prediction. A state's shares are as the DFT code divides it among the atoms, and another division would give other shares.", "zero_of_the_shifts": "The blank only adds HfO₂ to HfO₂, which should shift nothing, yet its vacuum step lies 0.26 ± 0.05 V from that of the stack with no layer, for an unknown cause. So the zero of these shifts is unsure by about that much, and those from the blank were mostly more negative than the measured ones.", "threshold_shift_of_all_cells_V": {"mean": -1.091, "standard_error": 0.063, "cells": 128, "mean_from_the_stack_with_no_layer": -0.827}, "r2SCAN": {"vacuum_step_hafnia_less_silica_eV": -1.37, "slab_gap_eV": 4.034, "highest_filled_state_shares": {"Si": 0.0, "O": 0.94, "Hf": 0.04, "Ba": 0.0, "Y": 0.01}, "lowest_empty_state_shares": {"Si": 0.0, "O": 0.4, "Hf": 0.6, "Ba": 0.0, "Y": 0.0}, "threshold_shift_V": -0.722, "largest_force_left_eV_per_angstrom": 0.1, "dopants": {"Ba": {"effective_coordination_number": 4.99, "oxygen_bond_angstrom": 2.71, "share_of_its_oxygens_on_Si": 0.68, "share_of_its_oxygens_on_Hf": 0.37}, "Y": {"effective_coordination_number": 5.26, "oxygen_bond_angstrom": 2.256, "share_of_its_oxygens_on_Si": 0.26, "share_of_its_oxygens_on_Hf": 0.79}}, "Si_O_Si_bridges": 42, "oxygens_on_one_Si": 12, "O_O_bonds": 0}, "structure_from_the_learned_potentials": {"cell_angstrom": [10.5, 10.5, 30.0], "elements": "Si O Si Si Si O O O O Si O O Si O O O O O Si O O Si O O Si Si O Si O Si O O O O Si O O Si O Si O O O Si Si O Si Si Si O Si O O O Si O O O O O O O O Si O O O O O Si O O O Hf Hf Hf Hf Hf Hf O Hf O Hf O O O O O Hf Hf O O O O Hf O O O Hf O O O O O Hf O O O O Hf Hf Hf Hf O O O O O O O O Hf O Hf O O O Hf O O O O Hf O O O O Hf O Hf O O Hf O O O O Ba Ba Y Y O O Ba O O Y O Ba Y O O", "tags": "111101100011101111100011001001100010010001111001001111000110010000110111121221211111212122211222211112121211212212112211112112211122112222221222111111111111111111", "positions_angstrom": [[6.783, 8.632, 12.004], [7.602, 10.061, 11.943], [7.299, 1.7, 13.965], [2.244, 7.123, 9.701], [8.864, 7.868, 6.604], [10.141, 0.47, 12.385], [1.33, 5.847, 10.213], [5.533, 2.681, 6.941], [7.373, 4.471, 6.301], [2.384, 2.802, 9.157], [2.804, 9.928, 12.659], [9.468, 4.386, 10.577], [4.471, 4.57, 11.998], [10.433, 10.126, 8.832], [4.265, 9.826, 10.353], [8.797, 1.142, 10.1], [7.436, 3.08, 14.78], [3.174, 1.64, 9.924], [8.131, 7.435, 9.7], [9.747, 3.645, 5.652], [7.304, 3.575, 8.745], [9.928, 2.061, 6.032], [5.946, 3.957, 12.495], [9.463, 7.674, 10.512], [4.35, 5.27, 9.061], [6.373, 3.944, 7.452], [2.624, 7.982, 11.044], [0.784, 9.171, 7.82], [3.167, 4.187, 8.942], [1.907, 5.153, 13.414], [2.32, 4.109, 14.556], [6.188, 0.344, 5.922], [8.029, 0.079, 7.768], [1.421, 7.861, 8.505], [0.593, 4.488, 10.734], [2.064, 2.247, 7.693], [4.922, 0.519, 8.275], [5.403, 2.395, 12.174], [10.311, 8.581, 6.683], [8.949, 4.845, 6.434], [3.718, 6.763, 9.14], [9.341, 5.134, 16.358], [7.433, 7.856, 13.298], [8.474, 4.607, 9.282], [4.543, 0.788, 9.811], [1.906, 10.106, 7.136], [2.13, 1.106, 6.56], [8.726, 0.743, 11.694], [5.07, 1.144, 6.775], [5.334, 5.141, 7.792], [3.723, 9.094, 11.688], [5.162, 8.661, 12.399], [5.614, 1.606, 10.766], [7.622, 5.882, 9.694], [7.746, 10.481, 6.162], [3.649, 1.097, 5.976], [9.071, 6.394, 5.929], [4.942, 5.05, 10.541], [3.845, 3.009, 12.097], [9.815, 1.931, 7.661], [0.899, 1.515, 5.561], [3.383, 5.544, 12.67], [9.45, 4.824, 7.991], [9.256, 0.728, 8.6], [8.181, 7.773, 8.089], [7.981, 8.925, 5.722], [0.985, 4.246, 12.302], [8.051, 2.006, 12.531], [8.751, 1.072, 5.445], [10.481, 5.101, 17.451], [6.85, 8.104, 10.48], [1.064, 3.145, 9.978], [10.228, 8.964, 18.916], [6.969, 9.167, 24.126], [3.502, 5.065, 20.39], [8.719, 6.583, 23.027], [5.216, 1.331, 23.025], [5.173, 2.424, 19.3], [5.217, 6.581, 23.028], [5.257, 3.877, 20.679], [6.981, 5.141, 20.348], [5.179, 1.922, 17.064], [8.643, 2.321, 19.102], [10.182, 6.267, 18.691], [1.716, 10.462, 24.496], [3.553, 3.668, 18.819], [10.472, 5.174, 22.548], [10.415, 3.842, 18.569], [10.468, 9.17, 24.127], [1.717, 6.581, 23.032], [10.464, 10.424, 22.543], [1.74, 9.064, 20.599], [1.642, 6.346, 20.823], [3.465, 10.419, 22.541], [10.468, 3.918, 24.129], [6.968, 2.444, 22.737], [1.715, 2.768, 24.552], [7.092, 6.379, 18.695], [8.65, 7.69, 18.382], [10.497, 1.244, 18.942], [8.725, 6.344, 20.914], [8.719, 8.019, 24.554], [3.311, 9.126, 18.467], [5.217, 10.46, 24.497], [6.796, 10.307, 20.496], [10.468, 7.7, 22.737], [6.879, 1.207, 19.118], [3.465, 1.108, 18.903], [8.715, 10.46, 24.501], [3.388, 10.182, 20.407], [8.719, 1.332, 23.026], [3.468, 9.167, 24.125], [0.123, 10.316, 20.413], [1.717, 8.021, 24.555], [5.337, 9.18, 16.652], [8.525, 8.368, 16.549], [6.969, 10.417, 22.541], [3.467, 7.694, 22.739], [5.106, 9.134, 20.46], [8.745, 0.767, 20.827], [1.488, 5.594, 17.147], [3.909, 0.067, 17.059], [10.467, 2.452, 22.734], [1.732, 2.487, 19.004], [0.927, 6.357, 13.735], [6.968, 7.694, 22.738], [8.714, 5.21, 24.498], [6.643, 3.26, 16.654], [6.85, 3.677, 18.7], [7.411, 8.923, 19.269], [5.218, 2.768, 24.551], [3.464, 5.167, 22.545], [10.385, 5.036, 20.466], [5.111, 1.124, 20.922], [6.965, 5.168, 22.543], [3.466, 2.445, 22.738], [5.215, 5.209, 24.501], [3.466, 3.916, 24.128], [8.719, 2.768, 24.554], [1.715, 1.333, 23.023], [5.369, 4.671, 16.314], [5.218, 8.019, 24.552], [6.968, 3.916, 24.126], [1.717, 5.211, 24.508], [8.49, 2.219, 17.17], [1.73, 1.107, 20.843], [5.292, 6.367, 20.846], [0.331, 8.496, 12.381], [8.806, 5.221, 13.872], [5.271, 7.716, 18.808], [6.972, 8.969, 15.236], [5.71, 1.487, 13.477], [1.857, 2.59, 17.069], [10.216, 0.391, 16.484], [3.561, 6.355, 18.846], [7.765, 0.413, 14.804], [3.192, 4.286, 16.592], [1.655, 3.892, 20.489], [1.94, 1.585, 13.46], [1.703, 7.551, 18.94], [2.453, 0.091, 15.859], [8.701, 3.801, 20.534]]}, "structure_after_r2SCAN": {"cell_angstrom": [10.5, 10.5, 30.0], "elements": "Si O Si Si Si O O O O Si O O Si O O O O O Si O O Si O O Si Si O Si O Si O O O O Si O O Si O Si O O O Si Si O Si Si Si O Si O O O Si O O O O O O O O Si O O O O O Si O O O Hf Hf Hf Hf Hf Hf O Hf O Hf O O O O O Hf Hf O O O O Hf O O O Hf O O O O O Hf O O O O Hf Hf Hf Hf O O O O O O O O Hf O Hf O O O Hf O O O O Hf O O O O Hf O Hf O O Hf O O O O Ba Ba Y Y O O Ba O O Y O Ba Y O O", "tags": "111101100011101111100011001001100010010001111001001111000110010000110111121221211111212122211222211112121211212212112211112112211122112222221222111111111111111111", "positions_angstrom": [[6.723, 8.639, 11.974], [7.501, 10.082, 11.892], [7.094, 1.729, 13.928], [2.242, 7.123, 9.694], [8.864, 7.868, 6.604], [10.018, 0.507, 12.417], [1.307, 5.854, 10.176], [5.533, 2.681, 6.941], [7.373, 4.471, 6.301], [2.384, 2.802, 9.157], [2.746, 9.959, 12.63], [9.436, 4.38, 10.555], [4.38, 4.606, 11.973], [10.433, 10.126, 8.832], [4.265, 9.831, 10.362], [8.77, 1.155, 10.093], [7.126, 3.118, 14.726], [3.126, 1.601, 9.912], [8.088, 7.447, 9.696], [9.747, 3.645, 5.652], [7.304, 3.575, 8.745], [9.928, 2.061, 6.032], [5.83, 3.972, 12.502], [9.396, 7.697, 10.54], [4.35, 5.27, 9.061], [6.373, 3.944, 7.452], [2.601, 7.989, 11.035], [0.784, 9.171, 7.82], [3.167, 4.187, 8.942], [1.798, 5.196, 13.352], [2.168, 4.122, 14.475], [6.188, 0.344, 5.922], [8.029, 0.079, 7.768], [1.421, 7.861, 8.505], [0.557, 4.503, 10.689], [2.064, 2.247, 7.693], [4.922, 0.519, 8.275], [5.281, 2.428, 12.111], [10.311, 8.581, 6.683], [8.949, 4.845, 6.434], [3.718, 6.763, 9.14], [8.916, 5.216, 16.206], [7.337, 7.857, 13.271], [8.458, 4.617, 9.268], [4.516, 0.786, 9.797], [1.906, 10.106, 7.136], [2.13, 1.106, 6.56], [8.621, 0.77, 11.689], [5.07, 1.144, 6.775], [5.334, 5.141, 7.792], [3.677, 9.114, 11.684], [5.105, 8.68, 12.418], [5.569, 1.667, 10.707], [7.599, 5.887, 9.68], [7.746, 10.481, 6.162], [3.649, 1.097, 5.976], [9.071, 6.394, 5.929], [4.934, 5.081, 10.543], [3.736, 3.057, 11.998], [9.815, 1.931, 7.661], [0.899, 1.515, 5.561], [3.293, 5.581, 12.633], [9.45, 4.824, 7.991], [9.256, 0.728, 8.6], [8.181, 7.773, 8.089], [7.981, 8.925, 5.722], [0.908, 4.282, 12.255], [7.909, 2.022, 12.523], [8.751, 1.072, 5.445], [10.022, 5.253, 17.331], [6.782, 8.094, 10.454], [1.053, 3.157, 9.958], [9.702, 9.14, 18.847], [6.436, 9.402, 24.007], [2.98, 5.288, 20.28], [8.186, 6.818, 22.908], [4.683, 1.566, 22.905], [4.658, 2.633, 19.185], [4.684, 6.815, 22.909], [4.746, 4.094, 20.56], [6.453, 5.34, 20.231], [4.675, 2.129, 16.938], [8.12, 2.5, 19.026], [9.691, 6.438, 18.539], [1.183, 10.697, 24.376], [3.025, 3.866, 18.744], [9.939, 5.409, 22.429], [9.924, 4.023, 18.48], [9.935, 9.404, 24.008], [1.184, 6.816, 22.912], [9.931, 10.658, 22.424], [1.227, 9.283, 20.476], [1.113, 6.574, 20.697], [2.932, 10.653, 22.421], [9.935, 4.152, 24.01], [6.436, 2.679, 22.618], [1.182, 3.002, 24.433], [6.545, 6.551, 18.586], [8.13, 7.844, 18.359], [9.986, 1.425, 18.843], [8.212, 6.595, 20.763], [8.186, 8.253, 24.435], [2.803, 9.329, 18.341], [4.684, 10.694, 24.378], [6.262, 10.512, 20.389], [9.936, 7.935, 22.617], [6.34, 1.387, 18.995], [2.965, 1.311, 18.776], [8.182, 10.695, 24.382], [2.864, 10.406, 20.292], [8.186, 1.567, 22.907], [2.935, 9.402, 24.006], [-0.402, 10.512, 20.307], [1.184, 8.256, 24.436], [4.914, 9.378, 16.567], [8.004, 8.449, 16.516], [6.436, 10.652, 22.422], [2.934, 7.928, 22.62], [4.569, 9.358, 20.355], [8.213, 0.992, 20.708], [1.029, 5.733, 17.032], [3.467, 0.244, 16.95], [9.934, 2.686, 22.615], [1.208, 2.689, 18.913], [0.854, 6.417, 13.684], [6.436, 7.929, 22.618], [8.182, 5.444, 24.379], [6.194, 3.417, 16.533], [6.346, 3.855, 18.584], [6.883, 9.094, 19.217], [4.685, 3.002, 24.432], [2.931, 5.401, 22.426], [9.872, 5.25, 20.347], [4.581, 1.353, 20.808], [6.432, 5.403, 22.424], [2.934, 2.679, 22.618], [4.682, 5.444, 24.382], [2.933, 4.151, 24.009], [8.186, 3.003, 24.435], [1.182, 1.568, 22.904], [4.939, 4.827, 16.15], [4.685, 8.254, 24.432], [6.435, 4.15, 24.007], [1.184, 5.445, 24.388], [8.007, 2.366, 17.108], [1.206, 1.325, 20.724], [4.764, 6.589, 20.735], [0.315, 8.555, 12.388], [8.519, 5.323, 13.719], [4.758, 7.936, 18.709], [6.544, 9.036, 15.137], [5.526, 1.474, 13.391], [1.339, 2.746, 16.976], [9.808, 0.646, 16.366], [3.051, 6.56, 18.733], [7.532, 0.434, 14.765], [2.769, 4.435, 16.539], [1.132, 4.108, 20.401], [1.792, 1.637, 13.386], [1.191, 7.768, 18.814], [2.066, 0.237, 15.697], [8.183, 4.025, 20.426]]}, "run_times": ["melt and quench of 2 cells with the learned potential PET-MAD, 64 runs (162 atoms): 2,029 to 4,530 s each on 4 vCPUs (AMD EPYC, Intel Xeon).", "r²SCAN relaxation, 128 runs (162 atoms): 105 to 1,453 s each on 16 vCPUs (AMD EPYC, Intel Xeon).", "HSE06 single point, 4 runs (162 atoms): 361 to 460 s each on 16 vCPUs (AMD EPYC)."]}